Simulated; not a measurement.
{"formula": "CeInSiS4", "space_group": "P-1", "property": "orbital make-up of the electronic states", "method": {"name": "r²SCAN+rVV10, with Löwdin's projections of the states", "program": "our DFT code", "known_error": "In our tests on 61 crystals, our DFT code and VASP agreed within 0.05 eV on a centre and 1 point on a share nine times in ten, but another choice of orbitals often changes a share by 10 to 60% of itself, and typically moves a centre by 0.1 eV, or by 0.3 for an early metal's d and 0.7 for a metal's p."}, "notes": ["Our DFT code projects the states on free atoms' orbitals, made orthogonal by Löwdin's method, and our own script averages over energy, so counts and shares are approximate.", "A shell's centre is the mean energy of the middle 80% of its filled states, over all its element's atoms, and its marks are the means around their 10% and 90% points. Its count includes its share of the bonds, so a formally empty shell has one too.", "Energies are from the valence-band top, and states are counted down to −12 eV, or −17 for Ce 5d, In 5s, In 5p, Si 3p and S 3p. A shell may have gaps between its marks, so its centre is a mean and needn't be a level. Weight in a distant band can pull a mark far out, and the centre too.", "The shares of the highest filled and the lowest empty state are means over any states that are degenerate with them. Those within 0.3 eV can differ, since a flatter band nearby can outweigh that state.", "The rest of the states lies in shells that aren't named, such as most elements' outer s, or in no orbital, as between the atoms. Most metals' empty p shells aren't projected on, so their neighbours' counts and shares take in part of that weight.", "The d shell of Ce is wide enough to take in part of the neighbours' states, so its weight in the filled states can be too high.", "These states are calculated without spin–orbit coupling, which would split Ce 4f and In 5p.", "The remaining notes are on the crystal's structure and ground state.", "r²SCAN leaves the 4f electron of trivalent Ce at the Fermi level, which can make an insulator a metal. A partly filled 4f shell has several states in r²SCAN, and a calculation can end in one that is up to 0.1 eV per atom above the lowest.", "r²SCAN+rVV10 can choose the wrong magnetic order, or give one to a crystal that really has none."], "caution": "The crystal's structure or ground state is in some doubt; see the notes after the results.", "values": {"filled_shells": {"Ce 5d": {"electrons_per_atom": 1.7, "centre_eV": null, "lower_mark_eV": null, "upper_mark_eV": -2.1}, "Ce 4f": {"electrons_per_atom": 1.2, "centre_eV": -0.25, "lower_mark_eV": -2.4, "upper_mark_eV": 0.0}, "In 5s": {"electrons_per_atom": 1.9, "centre_eV": -3.14, "lower_mark_eV": -5.8, "upper_mark_eV": -1.1}, "In 5p": {"electrons_per_atom": 0.8, "centre_eV": null, "lower_mark_eV": null, "upper_mark_eV": -2.2}, "Si 3p": {"electrons_per_atom": 2.2, "centre_eV": null, "lower_mark_eV": null, "upper_mark_eV": -4.0}, "S 3p": {"electrons_per_atom": 4.6, "centre_eV": -3.33, "lower_mark_eV": -5.9, "upper_mark_eV": -1.8}}, "shares_within_0.3_eV_of_the_valence_band_top_percent": {"Ce 4f": 97, "S 3p": 2}, "shares_within_0.3_eV_of_the_conduction_band_bottom_percent": {"Ce 4f": 94, "S 3p": 2, "Ce 5d": 1, "In 5p": 1, "the rest": 1}, "shares_of_the_highest_filled_state_percent": {"Ce 4f": 97, "S 3p": 2}, "shares_of_the_lowest_empty_state_percent": {"Ce 4f": 93, "Ce 5d": 2, "In 5p": 2, "S 3p": 1, "the rest": 1}}, "structure": {"cell": {"a": 6.535, "b": 6.541, "c": 8.531, "alpha": 89.21, "beta": 72.13, "gamma": 87.65}, "sites": [["Ce", "2i", 0.2369, 0.2318, 0.445], ["In", "2i", 0.2651, 0.257, 0.9286], ["Si", "2i", 0.212, 0.7503, 0.6902], ["S", "2i", 0.0071, 0.499, 0.7233], ["S", "2i", 0.0067, 0.9932, 0.263], ["S", "2i", 0.3958, 0.7646, 0.4351], ["S", "2i", 0.4062, 0.7365, 0.8458]], "relaxed_in": "r²SCAN+rVV10", "starting_structure": "a calculated one from the Alexandria database"}, "ground_state": {"method": "r²SCAN+rVV10", "program": "our DFT code", "energy_above_hull_meV_per_atom": 41, "magnetic_order": "antiferromagnetic"}, "notes_on_the_results": {"notes": ["Part of Ce 5d lies far down, among the s bands, which pull its lower mark down to −12.8 eV, and can pull its centre too, which comes out at −4.46 eV, so neither is given as a value.", "Part of In 5p lies far down, among the s bands, which pull its lower mark down to −13.7 eV, and can pull its centre too, which comes out at −5.09 eV, so neither is given as a value.", "Part of Si 3p lies far down, among the s bands, which pull its lower mark down to −13.3 eV, and can pull its centre too, which comes out at −7.78 eV, so neither is given as a value.", "The remaining notes are on the crystal's structure and ground state.", "The crystal's relaxation began in space group P2_1/m with 14 atoms in the primitive cell, and didn't keep that symmetry.", "Beside the open 4f shell of trivalent Ce, the gap in r²SCAN+rVV10 usually opens at the 4f levels, and one of this size was typically a third of HSE06's in our tests."]}, "run_times": {"this_property": ["Our DFT code, r²SCAN+rVV10 single point with density of states, with its SCF unconverged (28 atoms, 4×4×4 k-mesh, 294-point k-mesh for the density of states, spin-polarised): 6.9 min on 16 vCPUs (AMD EPYC).", "Our DFT code, r²SCAN+rVV10 single point with density of states (28 atoms, 4×4×4 k-mesh, 294-point k-mesh for the density of states, spin-polarised): 14 min on 32 vCPUs (Intel Xeon).", "Together these used 9.4 vCPU-hours."]}}